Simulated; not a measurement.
{"material": "amorphous Si₅₀Ba₃₃Ti₁₇ oxide", "family": "silicate glasses and oxynitrides", "design": {"base": "Si", "second": "Ba", "second_percent": 33, "third": "Ti", "third_percent": 17, "fourth": null, "fourth_percent": 0, "nitrogen": 0}, "nominal_atomic_percent": {"Ba": 12.36, "O": 62.55, "Si": 18.73, "Ti": 6.37}, "method": "One cell of this glass, which learned potentials quenched from the melt and DFT then relaxed. One cell's values scatter about the glass's. Springs kept the hot anions from pairing. So fast a quench leaves more disorder than a real glass has, and the composition may really crystallise or unmix. VASP then calculated the cells in r²SCAN+rVV10 at one k-point, without spin. A cell counts as relaxed if no force is over 0.15 eV/Å. A learned potential proposes how the ions follow a strain or a field, and directions in which it slides are pinned. That can leave one cell's modulus a fifth too high. The moduli are Voigt's averages, an upper bound. Neighbours are counted within 1.32 times the cation's usual distance to its three nearest anions, and their means are over the cations. The mean bond length averages each kind of bond's median. The formation energy is from the elements' crystals and molecules, whose runs had their own cutoff and k-meshes, with no correction. The electrons' responses are plain r²SCAN's. The spectrum is of independent electrons on a finer mesh, with the empty bands raised by HSE06's shift. Tauc's line is fitted where α is 30,000 to 200,000 per cm, and no gap is given where it ends well below the cells' lowest transitions. The index is at 633 nm, from ε∞ in a finite field, with that spectrum's dispersion.", "check_against_measurements": {"summary": "Against measurements on dense films and bulk glasses of oxides and oxynitrides, this method's mean error, and its root-mean-square error in a change, were: density 1% low and 5% (45 cases); Young's modulus 18% low and 21% (29 cases); index 1% high and 3% (34 cases); dielectric constant κ 3% low and 37% (76 cases); Tauc gap 13% low and 23% (31 cases, and 1 with no value). Over amorphous materials of all sorts, they were 1% high and 2% for 50 bond lengths, and 1% high and 13% for 53 coordination numbers. No formation energy or thermal conductivity was compared.", "properties": {"density": {"bar": "met", "least_change_taken_as_resolved": "12%"}, "Young's modulus": {"bar": "missed, with an error in a change of 21% (23% among films), against a bar of 11% and 64% for predicting no change", "least_change_taken_as_resolved": "26%"}, "refractive index": {"bar": "missed, with an error in a change of 4.1% among films, against a bar of 3.5% and 19% for predicting no change", "least_change_taken_as_resolved": "7%"}, "dielectric constant κ": {"bar": "missed, with an error in a change of 37% (45% among films), against a bar of 15% and 90% for predicting no change", "least_change_taken_as_resolved": "57%"}, "Tauc gap": {"bar": "missed, with an error in a change of 23%, against a bar of 9% and 39% for predicting no change", "least_change_taken_as_resolved": "26%"}, "mean bond length": {"bar": "missed, with an error in a change of 2.7% among films, against a bar of 2% and 22% for predicting no change", "least_change_taken_as_resolved": "4%"}, "mean coordination number": {"bar": "missed, with an error in a change of 13% (15% among films), against a bar of 10% and 69% for predicting no change", "least_change_taken_as_resolved": "17%"}}}, "atoms_in_the_cell": {"Ba": 13, "O": 63, "Si": 19, "Ti": 6}, "density_g_per_cm3": 4.02, "youngs_modulus_gpa": 65.935, "mean_coordination": 5.684, "mean_bond_length_angstrom": 2.281, "formation_energy_ev_per_atom": -3.208, "static_dielectric_constant": 11.063, "refractive_index": 1.757, "tauc_gap_ev": 4.442, "bulk_modulus_gpa": 50.747, "shear_modulus_gpa": 25.687, "electronic_dielectric_constant": 3.013, "hse06_gap_between_levels_at_gamma_ev": 4.069, "failures": [], "structure_from_the_learned_potential": {"cubic_cell_side_angstrom": 11.471, "positions_angstrom": {"Ba": [[1.46, 0.544, 5.451], [6.301, 7.723, 6.038], [4.94, 7.458, 10.389], [5.893, 3.785, 3.723], [7.715, 10.811, 9.685], [1.088, 4.252, 7.313], [9.49, 3.972, 9.308], [1.639, 2.463, 11.293], [8.702, 10.748, 3.931], [5.012, 8.696, 2.49], [10.93, 5.557, 1.114], [10.985, 8.28, 8.88], [5.317, 1.454, 7.4]], "O": [[5.862, 4.373, 10.723], [10.414, 0.26, 5.583], [0.224, 2.256, 9.139], [2.576, 0.258, 9.846], [1.507, 7.428, 11.089], [0.589, 5.017, 10.184], [4.106, 11.256, 3.229], [2.058, 6.623, 8.699], [6.599, 0.699, 2.892], [0.028, 3.731, 2.957], [1.326, 3.116, 5.109], [7.49, 9.372, 2.017], [0.593, 11.291, 8.09], [3.11, 5.344, 10.813], [4.604, 1.968, 10.549], [7.832, 0.736, 6.154], [2.145, 8.709, 6.097], [9.639, 2.757, 5.714], [1.585, 11.136, 2.917], [10.336, 11.439, 10.013], [5.975, 11.357, 0.379], [3.315, 4.795, 4.041], [3.604, 3.497, 7.201], [1.976, 4.798, 1.666], [8.856, 7.071, 5.251], [8.428, 0.825, 0.918], [3.237, 6.017, 6.449], [0.469, 9.134, 4.167], [6.754, 6.683, 3.463], [4.255, 7.394, 4.477], [3.46, 9.388, 11.401], [5.609, 4.991, 5.933], [6.406, 2.447, 1.001], [11.268, 7.573, 6.144], [3.126, 0.532, 0.894], [10.979, 1.004, 0.957], [10.011, 5.884, 7.548], [5.166, 10.838, 9.414], [9.731, 3.253, 0.431], [4.56, 8.169, 7.885], [4.229, 3.762, 1.101], [7.265, 5.992, 9.362], [9.168, 7.37, 1.959], [9.64, 6.586, 10.399], [0.751, 9.912, 11.217], [7.443, 7.733, 11.352], [10.798, 10.066, 2.103], [1.704, 8.746, 1.844], [1.655, 6.723, 4.449], [5.138, 1.505, 4.889], [2.146, 9.32, 8.721], [9.673, 1.238, 7.937], [4.233, 6.489, 1.352], [4.985, 5.35, 8.448], [9.325, 9.455, 0.065], [9.453, 2.094, 2.947], [6.993, 3.425, 8.529], [8.267, 8.405, 8.911], [2.57, 2.039, 2.953], [10.676, 5.194, 5.053], [8.668, 4.665, 3.371], [6.051, 10.278, 4.646], [3.089, 11.421, 7.246]], "Si": [[1.027, 8.017, 5.184], [5.262, 3.083, 0.03], [6.82, 0.886, 1.296], [8.378, 8.51, 1.048], [11.005, 0.854, 8.81], [3.218, 6.25, 4.751], [3.393, 5.199, 1.01], [4.407, 4.843, 6.963], [9.661, 1.944, 1.339], [2.211, 10.953, 8.473], [8.231, 7.18, 9.959], [5.493, 0.192, 4.075], [1.783, 6.055, 10.195], [6.291, 4.673, 9.171], [2.902, 0.539, 2.445], [0.765, 9.754, 2.71], [9.338, 1.225, 6.292], [10.126, 6.344, 6.033], [1.957, 8.91, 0.218]], "Ti": [[10.694, 10.743, 0.297], [1.827, 3.646, 3.524], [2.894, 7.981, 7.635], [4.253, 11.462, 10.749], [8.418, 6.478, 3.484], [10.041, 3.589, 4.097]]}}, "structure_relaxed_by_dft": {"cubic_cell_side_angstrom": 11.428, "positions_angstrom": {"Ba": [[1.41, 0.536, 5.428], [6.304, 7.646, 5.993], [4.903, 7.496, 10.326], [5.945, 3.775, 3.716], [7.701, 10.828, 9.579], [1.004, 4.24, 7.221], [9.44, 3.976, 9.282], [1.652, 2.475, 11.19], [8.677, 10.613, 3.991], [4.995, 8.656, 2.473], [10.875, 5.58, 1.047], [10.94, 8.321, 8.874], [5.286, 1.451, 7.388]], "O": [[5.895, 4.344, 10.683], [10.343, 0.248, 5.624], [0.23, 2.266, 9.04], [2.579, 0.264, 9.826], [1.524, 7.386, 11.036], [0.588, 4.984, 10.11], [4.105, 11.219, 3.226], [2.055, 6.6, 8.639], [6.613, 0.668, 2.919], [0.026, 3.79, 2.743], [0.844, 3.073, 4.917], [7.453, 9.338, 2.021], [0.584, 11.228, 8.075], [3.113, 5.295, 10.747], [4.665, 1.928, 10.479], [7.753, 0.708, 6.178], [2.193, 8.744, 6.025], [9.561, 2.763, 5.767], [1.589, 11.064, 2.894], [10.31, 11.426, 10.005], [5.992, 11.298, 0.387], [3.182, 4.705, 4.103], [3.487, 3.471, 7.135], [2.018, 4.77, 1.654], [8.89, 7.119, 5.194], [8.477, 0.79, 0.999], [3.189, 6.008, 6.415], [0.397, 9.13, 4.18], [6.767, 6.555, 3.459], [4.262, 7.285, 4.41], [3.429, 9.378, 0.003], [5.548, 4.939, 5.922], [6.447, 2.41, 1.004], [11.28, 7.582, 6.194], [3.145, 0.594, 0.902], [11.012, 1.023, 0.978], [9.909, 5.93, 7.546], [5.126, 10.682, 9.414], [9.68, 3.235, 0.447], [4.561, 8.121, 7.818], [4.252, 3.714, 1.085], [7.187, 6.017, 9.267], [9.139, 7.35, 1.909], [9.576, 6.58, 10.336], [0.723, 9.864, 11.191], [7.388, 7.724, 11.283], [10.717, 10.034, 2.103], [1.635, 8.657, 1.862], [1.634, 6.753, 4.398], [5.129, 1.509, 4.884], [2.172, 9.286, 8.689], [9.581, 1.202, 7.957], [4.26, 6.453, 1.319], [4.898, 5.289, 8.43], [9.267, 9.443, 0.037], [9.546, 2.082, 3.021], [6.964, 3.424, 8.458], [8.221, 8.417, 8.841], [2.525, 2.018, 3.011], [10.727, 5.217, 5.113], [8.809, 4.661, 3.41], [6.02, 10.209, 4.662], [3.066, 11.422, 7.214]], "Si": [[1.033, 8.035, 5.178], [5.305, 3.041, 0.023], [6.853, 0.845, 1.325], [8.33, 8.492, 1.021], [10.957, 0.854, 8.773], [3.167, 6.207, 4.72], [3.43, 5.158, 0.976], [4.327, 4.81, 6.937], [9.691, 1.952, 1.399], [2.213, 10.921, 8.45], [8.173, 7.182, 9.88], [5.486, 0.18, 4.089], [1.79, 6.018, 10.124], [6.25, 4.664, 9.116], [2.896, 0.54, 2.449], [0.726, 9.708, 2.71], [9.255, 1.228, 6.31], [10.107, 6.38, 6.038], [1.925, 8.865, 0.244]], "Ti": [[10.628, 10.737, 0.32], [1.73, 3.637, 3.421], [2.891, 7.959, 7.57], [4.255, 11.387, 10.739], [8.453, 6.43, 3.455], [10.232, 3.541, 4.182]]}}, "run_times": ["melt and quench on the learned potential PET-MAD-S 1.6 (with VASP's single points, to correct its pressure), 6 runs (99 to 101 atoms): 5,799 to 6,661 s each on 4 vCPUs (AMD EPYC, Intel Xeon).", "r²SCAN+rVV10 relaxation in VASP, 6 runs (99 to 101 atoms): 380 to 3,489 s each on 16 vCPUs (AMD EPYC, Intel Xeon).", "r²SCAN response to a field in VASP, 4 runs (99 to 101 atoms): 896 to 2,699 s each on 16 vCPUs (AMD EPYC, Intel Xeon).", "r²SCAN response to a field in VASP (again, by damped steps, as the Born charges had missed their sum rule) (99 atoms): 2,533 s on 16 vCPUs (AMD EPYC).", "r²SCAN+rVV10 force constants in VASP, 4 runs (99 to 101 atoms): 518 to 901 s each on 16 vCPUs (AMD EPYC, Intel Xeon).", "r²SCAN+rVV10 elastic constants in VASP, 6 runs (99 to 101 atoms): 1,002 to 1,809 s each on 16 vCPUs (AMD EPYC).", "HSE06 levels in VASP, 4 runs (99 to 101 atoms): 192 to 333 s each on 16 vCPUs (AMD EPYC, Intel Xeon).", "r²SCAN optical spectrum in VASP, 4 runs (99 to 101 atoms): 847 to 978 s each on 16 vCPUs (AMD EPYC, Intel Xeon)."]}